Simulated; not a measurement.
{"formula": "C12H8F2OS", "space_group": "P-1", "property": "band gap", "method": {"name": "HSE06, without phonons or spin–orbit coupling, but for the values that name the coupling", "program": "dft", "known_error": ""}, "notes": ["HSE06's band edges were sought on its k-mesh, at points where the ground state's bands lie at or near their edges, and where its own levels pointed to a narrower gap. So a place that symmetry doesn't fix is usually taken from those bands, and is only rough.", "Coordinates of k are in the reciprocal axes of the conventional cell."], "structure": {"cell": {"a": 6.769, "b": 8.596, "c": 8.732, "alpha": 110.18, "beta": 95.48, "gamma": 88.51}, "sites": [["C", "2i", 0.1501, 0.2114, 0.1247], ["C", "2i", 0.1689, 0.1983, 0.2798], ["C", "2i", 0.1733, 0.364, 0.1053], ["C", "2i", 0.2119, 0.3361, 0.4199], ["C", "2i", 0.2136, 0.4979, 0.2463], ["C", "2i", 0.235, 0.4902, 0.4046], ["C", "2i", 0.2762, 0.6503, 0.5358], ["C", "2i", 0.2808, 0.7855, 0.4814], ["C", "2i", 0.3079, 0.6823, 0.7037], ["C", "2i", 0.3105, 0.9473, 0.5828], ["C", "2i", 0.3418, 0.8445, 0.8093], ["C", "2i", 0.3424, 0.9758, 0.7504], ["H", "2i", 0.1144, 0.1031, 0.0172], ["H", "2i", 0.1467, 0.0783, 0.2905], ["H", "2i", 0.1584, 0.3755, -0.015], ["H", "2i", 0.2246, 0.3248, 0.5402], ["H", "2i", 0.3062, 0.5816, 0.7517], ["H", "2i", 0.3105, 0.0488, 0.5362], ["H", "2i", 0.3656, 0.8683, 0.9398], ["H", "2i", 0.3687, 0.1016, 0.8334], ["O", "2i", 0.2346, 0.7868, 0.1436], ["S", "2i", 0.2422, 0.7074, 0.2648], ["F", "2i", -0.0107, 0.7308, 0.2851], ["F", "2i", 0.4953, 0.6742, 0.2615]], "relaxed_in": "r²SCAN+rVV10", "starting_structure": "a measured one from the Crystallography Open Database"}, "values": {"band_gap_eV": 3.77, "gap_type": "indirect", "valence_top_at": "zone-boundary point k = (0, 0.5, 0)", "conduction_bottom_at": "zone-boundary point k = (0.5, 0, −0.5)", "least_direct_gap_eV": 3.86, "least_direct_gap_at": "near k = (−0.27, 0.19, 0.35)", "band_gap_with_spin_orbit_eV": 3.77}, "ground_state": {"method": "r²SCAN+rVV10", "program": "dft", "energy_above_hull_meV_per_atom": 290, "band_gap_eV": 3.1, "magnetic_order": "none"}, "notes_on_the_results": {"notes": ["Spin–orbit coupling doesn't change the gap in r²SCAN on this structure, and so is taken not to change HSE06's."]}, "run_times": {"this_property": ["HSE06 single point with band energies (48 atoms, 12 k-points, bands at 7 k-points): 21 s on 16 vCPUs (AMD EPYC).", "r²SCAN single point, 2 runs (48 atoms): 7 s (24 k-points) and 19 s (96 k-points) on 16 vCPUs (AMD EPYC).", "r²SCAN single point with band energies, 3 runs (48 atoms, 24 k-points): from 10 s (bands at 15 k-points) to 19 s (bands at 107 k-points) on 16 vCPUs (AMD EPYC), summing to 42 s.", "r²SCAN+SOC single point with band energies (48 atoms, 24 k-points, with a search for the band edges over many further k-points): 21 s on 16 vCPUs (AMD EPYC).", "Together these used 29 vCPU-minutes.", "Of these, the runs added for a study of the band edges with spin–orbit coupling (methods run: r²SCAN, r²SCAN+SOC) used 24 vCPU-minutes.", "A calculation may also rest on runs that weren't added for it."]}}